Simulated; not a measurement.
{"formula": "BiFeO3", "space_group": "Pm", "property": "magnetic ground state among collinear orders", "method": {"name": "r²SCAN+U (U = 2.5 eV on Fe)", "program": "dft", "known_error": "On oxides and halides with a U in our tests, it told rightly whether a magnet has a net moment or is an antiferromagnet in 158 of 184, missed measured ordered moments by 0.3 μB on average, and gave an order to 10 of 11 that really have none. Its competing phases and elements may have used any of our builds. Put on one zero, their energies agreed within 0.13 meV per atom in nine of ten, but about one magnetic run in fifty ended in another state."}, "notes": ["The moments are spins alone, and a site's is that within a sphere whose radius is about 0.4 of its atom's shortest bond.", "A label such as O2 counts that element's sites, in the structure's order.", "The values with spin–orbit coupling rest on a further run, with no atom moved and the spins started along c. All the others leave it out.", "In our tests on oxides, the gap in r²SCAN with a U missed measured ones by 0.5 eV on average, and was about as often too wide as too narrow.", "With spin–orbit coupling a gap in r²SCAN+U is usually too narrow, so it needn't be nearer the real one than the gap without."], "caution": "Some of these results are doubtful; see the notes after them.", "structure": {"cell": {"a": 3.835, "b": 3.688, "c": 4.805, "beta": 93.86}, "sites": [["Bi", "1a", 0, 0, 0], ["Fe", "1b", 0.4257, 0.5, 0.5738], ["O", "1a", 0.4217, 0, 0.7187], ["O", "1b", 0.3695, 0.5, 0.1885], ["O", "1b", 0.9283, 0.5, 0.7025]], "relaxed_in": "r²SCAN+U (U = 2.5 eV on Fe)", "starting_structure": "a calculated one from the Alexandria database"}, "values": {"magnetic_order": "antiferromagnetic", "kind_of_order_is_decided_in_this_method": true, "net_moment_μB_per_formula_unit": 0.0, "site_moments_μB": {"Fe": [3.76, -3.76], "O2": [0.2, -0.2]}, "with_spin_orbit": {"sizes_of_spin_moments_μB": {"Fe": 3.75, "O": {"from": 0.0, "to": 0.2}}}, "without_it_on_the_same_k_points": {"sizes_of_spin_moments_μB": {"Fe": 3.76, "O": {"from": 0.0, "to": 0.2}}}, "list_of_orders": [{"order": "the ground state's order (spins opposed in all of the Fe–Fe pairs at 3.69 Å, all at 3.84 Å and none at 4.85 Å)", "energy_meV_per_magnetic_atom": -140}, {"order": "spins opposed in all of the Fe–Fe pairs at 3.69 Å, all at 3.84 Å and half at 4.85 Å", "energy_meV_per_magnetic_atom": -136}, {"order": "spins opposed in all of the Fe–Fe pairs at 3.69 Å, all at 3.84 Å and all at 4.85 Å", "energy_meV_per_magnetic_atom": -132}, {"order": "spins opposed in none of the Fe–Fe pairs at 3.69 Å, all at 3.84 Å and all at 4.85 Å", "energy_meV_per_magnetic_atom": -82}, {"order": "parallel spins", "energy_meV_per_magnetic_atom": 0}]}, "measured": ["Measured on BiFeO3 (perovskite): saturation moment per atom 0.01 μB (in a saturating field, 5 K, weak ferromagnetism of canted antiferromagnet, epitaxial film, SQUID magnetometry)."], "ground_state": {"method": "r²SCAN+U", "program": "dft", "energy_above_hull_meV_per_atom": 9}, "notes_on_the_results": {"notes": ["By their coarse meshes of k-points, the list's energies can be several meV off.", "In a separate calculation of its elastic constants at 0 K, a strain lowered the structure's energy, so it came out mechanically unstable. These values are for it undistorted.", "Another structure of this formula, a measured one (COD 2102909) in space group R3c, lies 5 meV per atom below the crystal.", "Spins are opposed in all of the Fe–Fe pairs at 3.69 Å and in all at 3.84 Å. The spins form alternating (110) layers, 2.7 Å apart. The pairs that O bridges at over 140° are Fe–O–Fe at 3.84 Å (144°), all opposed.", "This is the lowest state found from ten collinear starts. The list's distances and energies, per Fe, are from rougher runs with fewer k-points, on the structure relaxed from parallel spins. With the two compared states relaxed and with the full k-points, this state lies 149 meV per Fe below parallel spins. The list leaves out further states, from −81 up."]}}